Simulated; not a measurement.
{"formula": "Au4I3Cl", "space_group": "Cmm2", "property": "band gap", "method": {"name": "HSE06, without phonons or spin–orbit coupling, but for the values that name the coupling", "program": "dft", "known_error": "In our tests on 150 semiconductors to which it gave 1 to 4 eV, HSE06 missed the measured gap by 0.3 eV on average, and was up to about 1 eV too narrow in ionic ones."}, "notes": ["The change that spin–orbit coupling makes to the gap is from HSE06 made self-consistent with it.", "In our tests on 16 gaps under 4 eV, HSE06 with the coupling was 0.2 eV narrower than measured on average, and it can be 1 eV narrower in an ionic crystal.", "Coordinates of k are in the reciprocal axes of the conventional cell."], "values": {"band_gap_eV": 2.07, "gap_type": "indirect", "valence_top_at": "Γ", "conduction_bottom_at": "zone-boundary point k = (0.5, 0.5, 0)", "least_direct_gap_eV": 2.32, "least_direct_gap_at": "Γ", "band_gap_with_spin_orbit_eV": 1.93, "least_direct_gap_with_spin_orbit_eV": 2.19}, "structure": {"cell": {"a": 5.953, "b": 6.054, "c": 13.332}, "sites": [["Au", "4d", 0.2517, 0, 0], ["Au", "4e", 0, 0.2519, 0.4733], ["I", "2a", 0, 0, 0.1615], ["I", "2a", 0, 0, 0.6309], ["I", "2b", 0, 0.5, 0.8364], ["Cl", "2b", 0, 0.5, 0.3353]], "relaxed_in": "r²SCAN+rVV10", "starting_structure": "a calculated one from the Open Quantum Materials Database"}, "ground_state": {"method": "r²SCAN+rVV10", "program": "dft", "energy_above_hull_meV_per_atom": 15, "band_gap_eV": 1.44, "band_gap_with_spin_orbit_eV": 1.31, "magnetic_order": "none"}, "run_times": {"this_property": ["HSE06 single point with band energies, 2 runs (8 atoms): 13 s (16 k-points, bands at 1 k-point) and 25 s (98 k-points, bands at 6 k-points) on 16 vCPUs.", "HSE06+SOC single point with band energies (8 atoms, 16 k-points, bands at 1 k-point): 3.0 min on 16 vCPUs (Intel Xeon).", "Together these used 58 vCPU-minutes."]}}